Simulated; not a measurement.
{"formula": "Y7OsBr12", "space_group": "R-3", "property": "Mössbauer parameters", "of": {"nucleus": "189Os"}, "method": {"name": "r²SCAN+rVV10", "program": "dft", "known_error": "These runs use the DFT code's usual PAW data, as the ground state did."}, "notes": ["The parameters are for atoms at rest. Velocities are for the γ ray of 36.2 keV. The coupling is eQVzz, for the ground level's tabulated quadrupole moment Q of +860 mb (Stone, IAEA, INDC(NDS)-0833, 2021).", "The hyperfine field rests on the calculated magnetic order, leaves out its orbital and dipolar parts, which can be as large, and isn't given as a value. It has hardly been tested at this nucleus, and may be several times off.", "The isomer shift is against a source of ¹⁸⁹Ir, from the density at the nucleus by a straight line that is fitted to the measured shifts of 5 sites. So few sites, none of them in an alloy, make the known error itself unsure, and three of them are complex ions, which we calculated in salts of our own choice. We haven't compared this nucleus's calculated couplings with measured ones.", "Spin–orbit coupling is left out, which can move the gradients at and beside Os. In our tests it moved some heavy elements' by next to nothing, and Bi's in Bi₂Se₃ by over half.", "The gradients are those of the magnetic state, whose order, uneven filling of the orbitals or slight distortion can give a site a gradient or an asymmetry that the structure's symmetry forbids.", "The remaining notes are on the crystal's structure and ground state.", "Without a U, r²SCAN+rVV10 can turn an insulating oxide or halide with moments into a metal.", "r²SCAN+rVV10 can give a metal moments that are too large, or that the real one lacks, and can choose the wrong order."], "structure": {"cell": {"a": 14.597, "c": 9.994}, "sites": [["Y", "3a", 0, 0, 0], ["Y", "18f", 0.0455, 0.1668, 0.3476], ["Os", "3b", 0, 0, 0.5], ["Br", "18f", 0.0203, 0.588, 0.1608], ["Br", "18f", 0.05, 0.1812, 0.8457]], "relaxed_in": "r²SCAN+rVV10", "starting_structure": "a guess, made by putting other elements into another crystal's structure, and relaxing or resizing it with learned potentials"}, "values": {"sites": {"Os": {"isomer_shift_mm_per_s": -3.11, "quadrupole_coupling_mm_per_s": -9.38, "Vzz_1e21_V_per_m2": -13.2, "asymmetry": 0, "Vzz_axis": "along c", "contact_hyperfine_field_T": null}}}, "ground_state": {"method": "r²SCAN+rVV10", "program": "dft", "energy_above_hull_meV_per_atom": 7, "magnetic_order": "ferromagnetic"}, "notes_on_the_results": {"notes": ["At Os the calculation gives a contact hyperfine field of −32.0 T, counted as positive along the crystal's net spin moment.", "By Löwdin's projections in the DFT code, Os's d orbitals hold 7.08 electrons, and dxy + dx²−y² − (dxz + dyz)/2 − dz² is +0.03, with z along the axis of Vzz. These counts move charge from anions to cations, so they compare only between sites with like neighbours, and to about 0.03 electron. A positive imbalance makes Vzz more positive, but uneven p orbitals, which aren't counted, often outweigh it."]}, "run_times": {"this_property": ["r²SCAN+rVV10 single point with electric field gradients (20 atoms, 7×7×7 k-mesh, spin-polarised): 74 s on 16 vCPUs (Intel Xeon).", "r²SCAN+rVV10 single point with electric field gradients on a coarser k-mesh as a check (20 atoms, 162 k-points, spin-polarised): 70 s on 16 vCPUs (Intel Xeon).", "r²SCAN+rVV10 single point (20 atoms, 162 k-points, spin-polarised): 94 s on 16 vCPUs (Intel Xeon).", "Together these used 63 vCPU-minutes."]}}